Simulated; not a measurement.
{"formula": "BN", "space_group": "P6_3mc", "property": "Pockels effect", "method": {"name": "r²SCAN perturbation theory for χ⁽²⁾, the Raman tensors, the Born charges and the vibrations at Γ, in a clamped cell at 0 K and at low optical frequency", "program": "The DFT code, with our own scripts for combining those by Veithen, Gonze and Ghosez's formula", "known_error": "In our tests on ten bulk crystals with gaps over 1.5 eV in r²SCAN, a main entry was typically 16% from the measured one and 0.6 to 1.3 times it, but three or four times off against films of AlN and GaN, and other entries were rougher."}, "notes": ["r is in Voigt's notation, with x along a and z along c. Symmetry gives the entries that aren't listed, and all change sign in the inverted crystal.", "Each largest value is over all polarisations of the light and directions of the field. The field's sense, which isn't given, is the one that makes r positive, and its parts' signs follow that.", "A field E changes the refractive index n by −n³rE/2.", "The remaining notes are on the crystal's structure and ground state.", "The gap in r²SCAN is typically 20 to 30% too narrow, by our tests."], "values": {"largest_r_pm_per_V": 0.39, "largest_n3r_pm_per_V": 3.81, "largest_n3r_over_the_permittivity_along_the_field_pm_per_V": 0.53, "of_the_largest_r": {"light_polarised": "along c", "field": "along c", "electrons_part_pm_per_V": -0.5, "ions_part_pm_per_V": 0.89, "clamped_permittivity_along_the_field": 7.23, "vibrations_that_give_most": [{"frequency_cm-1": 1023, "part_pm_per_V": 0.89, "kinetic_energy": "56% on B and 44% on N"}]}, "r_pm_per_V": {"r33": 0.39, "r13": -0.1, "r51": -0.03}, "electrons_parts_pm_per_V": {"r33": -0.5, "r13": 0.26, "r51": 0.25}, "ions_parts_pm_per_V": {"r33": 0.89, "r13": -0.36, "r51": -0.28}, "refractive_indices_for_light_polarised": {"across c": 2.1, "along c": 2.136}}, "measured": ["Measured on BN (hexagonal (h-BN), P63/mmc): refractive index 2.1 (in the basal plane).", "Measured on BN (phase not stated): refractive index 2.05 (along c, at 540-3540 GHz).", "Measured on BN (P63/mmc): refractive index 2.0501 (single crystal, at 589 nm, in the basal plane, imaging spectroscopic ellipsometry).", "Measured on BN (P63/mmc): refractive index 1.5364 (single crystal, at 589 nm, along c, imaging spectroscopic ellipsometry)."], "structure": {"cell": {"a": 2.544, "c": 4.208}, "sites": [["B", "2b", "1/3", "2/3", 0], ["N", "2b", "1/3", "2/3", 0.3746]], "relaxed_in": "r²SCAN", "starting_structure": "a calculated one from the Materials Project"}, "ground_state": {"method": "r²SCAN", "program": "dft", "energy_above_hull_meV_per_atom": 78, "magnetic_order": "none"}, "notes_on_the_results": {"notes": ["The electrons' response keeps r²SCAN's own gap, which is about 5.8 eV on its k-mesh, though a mesh can miss the band edges. The cell is clamped, as above its acoustic resonances, so the part that a piezoelectric strain adds is left out.", "The product n³r is largest for about the same light and field as r.", "The ratio of n³r to the clamped permittivity along the field is largest for about the same light and field as r.", "The remaining notes are on the crystal's structure and ground state.", "The crystal lies 78 meV per atom above another structure of this formula, a measured one (COD 9008997) in space group P6_3/mmc, whose strongest bonds, judged by their lengths, form layers."]}, "run_times": {"this_property": ["r²SCAN DFPT Raman tensors and χ⁽²⁾ with their ground state (4 atoms, 144 k-points, 600-point k-mesh for the density and further k-points of its own for the field's response): 8 s on 16 vCPUs (AMD EPYC).", "r²SCAN DFPT Γ-point phonons, permittivity and Born charges with their ground state (4 atoms, 486 k-points, further k-points of its own for the field's response): 9 s on 4 vCPUs (AMD EPYC).", "Together these used 2.7 vCPU-minutes."]}}